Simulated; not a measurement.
{"material": "amorphous SiO₂/largely crystalline HfO₂ with an oxide layer of 75% Sc and 25% La", "family": "dipole layers between amorphous silica and largely crystalline hafnia", "design": {"dopant": "La", "codopant": "Sc", "share": 75}, "added_cations_1e14_per_cm2": {"La": 1.81, "Sc": 5.44}, "method": "Learned potentials made this structure. NEP89 quenched the two films, and PET-MAD relaxed them, and then, with every mass set to 25 u, melted the middle of the stack at 5000 K, held it at 3200 K for 4.5 ps, cooled it to 1400 K in 9 ps and then to 100 K, and relaxed it. r²SCAN at 500 eV (PAW, Γ point, dipole correction) then relaxed it for up to 12 steps, towards 0.12 eV/Å. Atoms tagged 0 stayed where the potentials put them, and those tagged 2 moved as one body. The undoped stacks' and crystalline oxides' values were calculated beforehand in the DFT code, with the same PAW files. A threshold shift is the vacuum step of a blank, which is the same stack with a layer of HfO₂, less this stack's.", "check_against_measurements": "This method missed its check: for six elements, differences between mean shifts were 0.32 V off, where 0.25 was allowed and predicting no change gives 0.44. That supports a large change's direction, and not its size. The other quantities are unchecked. Measured with Sc alone, in other stacks: −0.05 V for a whole film of its oxide, with fixed charge taken out (Adachi et al., ECS Transactions 11(4), 157, 2007).", "limits": "There is no silicon channel, gate metal or fixed charge, and the layer was put at the interface by hand. The potentials have no explicit long-range electrostatics. PET-MAD's energies favour large dipoles more than r²SCAN's do, so it probably exaggerates differences between layers. The slab's free faces can set its gap. The melt's height is fixed by an assumed volume for each oxide, which the added thickness mostly repeats.", "note": "This is one small glass. Its step scatters from glass to glass by 0.6 to 1.2 V, depending on the layer, so only the mean of many is a prediction. A state's shares are as the DFT code divides it among the atoms, and another division would give other shares.", "zero_of_the_shifts": "The blank only adds HfO₂ to HfO₂, which should shift nothing, yet its vacuum step lies 0.26 ± 0.05 V from that of the stack with no layer, for an unknown cause. So the zero of these shifts is unsure by about that much, and those from the blank were mostly more negative than the measured ones.", "threshold_shift_of_all_cells_V": {"mean": -0.344, "standard_error": 0.061, "cells": 128, "mean_from_the_stack_with_no_layer": -0.079}, "r2SCAN": {"vacuum_step_hafnia_less_silica_eV": -1.472, "slab_gap_eV": 4.344, "highest_filled_state_shares": {"Si": 0.03, "O": 0.94, "Hf": 0.0, "La": 0.02, "Sc": 0.0}, "lowest_empty_state_shares": {"Si": 0.0, "O": 0.39, "Hf": 0.6, "La": 0.0, "Sc": 0.01}, "threshold_shift_V": 0.099, "largest_force_left_eV_per_angstrom": 0.095, "dopants": {"La": {"effective_coordination_number": 5.15, "oxygen_bond_angstrom": 2.473, "share_of_its_oxygens_on_Si": 0.83, "share_of_its_oxygens_on_Hf": 0.42}, "Sc": {"effective_coordination_number": 5.28, "oxygen_bond_angstrom": 2.115, "share_of_its_oxygens_on_Si": 0.31, "share_of_its_oxygens_on_Hf": 0.76}}, "Si_O_Si_bridges": 41, "oxygens_on_one_Si": 14, "O_O_bonds": 0}, "structure_from_the_learned_potentials": {"cell_angstrom": [10.5, 10.5, 29.0], "elements": "Si Si Si O Si O Si O O O O Si Si Si Si O O Si O Si Si O O Si O Si O O Si O O Si O Si O Si Si O Si Si Si O O O O O O O O Si O O O O Si O O O O O O O O O O O O O O O O O O Hf Hf O O O O O O O O O Hf O O O O O O O O Hf O O O Hf O Hf O O Hf O Hf Hf Hf O O O Hf O O Hf Hf O O Hf O O Hf Hf O O O Hf Hf O O Hf Hf O Hf O O O O Hf Hf O O Hf O O O La La Sc O O O Sc Sc O O O O O O Sc O Sc O Sc", "tags": "10111100011101110101110110100110100001000111000001010100100100000101011121111211211122212221211122121122112222222211222211212111121121211212122111111111111111111111", "positions_angstrom": [[2.35, 4.803, 11.284], [4.583, 10.281, 6.325], [5.692, 4.379, 12.899], [2.05, 9.908, 11.968], [9.302, 5.136, 14.502], [8.254, 4.136, 10.33], [7.96, 3.932, 8.711], [3.571, 0.845, 5.567], [2.392, 4.998, 7.829], [1.378, 1.876, 12.994], [5.68, 6.925, 9.853], [6.867, 9.98, 13.302], [2.43, 1.911, 6.084], [1.631, 0.02, 10.519], [4.756, 3.066, 10.654], [3.12, 0.537, 10.024], [4.439, 0.126, 7.928], [0.571, 2.496, 11.719], [9.932, 1.533, 7.583], [8.616, 3.968, 11.917], [8.866, 10.009, 11.11], [5.425, 5.896, 13.482], [4.771, 2.489, 9.106], [9.126, 8.092, 14.817], [5.329, 4.504, 11.282], [3.667, 1.329, 8.73], [2.9, 5.872, 10.084], [2.744, 3.464, 5.656], [8.448, 7.494, 6.882], [9.377, 5.093, 12.83], [10.271, 6.702, 17.981], [3.612, 7.319, 6.612], [0.902, 4.056, 11.245], [7.721, 10.218, 6.144], [0.664, 5.128, 5.963], [2.115, 6.365, 8.661], [6.062, 6.389, 8.351], [5.36, 1.878, 11.507], [2.249, 4.91, 6.204], [8.604, 1.15, 8.437], [9.87, 1.815, 5.98], [0.842, 1.45, 10.496], [9.31, 8.529, 10.565], [7.228, 3.81, 12.792], [9.361, 3.34, 5.642], [0.924, 1.578, 5.515], [7.606, 2.42, 8.252], [9.434, 7.773, 8.16], [8.337, 8.736, 5.841], [10.372, 8.173, 9.4], [4.711, 6.505, 7.49], [3.2, 3.379, 11.101], [7.852, 10.403, 7.756], [9.896, 10.435, 12.242], [9.651, 4.77, 6.386], [9.295, 4.494, 7.958], [0.764, 6.816, 9.459], [6.132, 10.405, 5.798], [3.072, 6.178, 5.556], [7.019, 0.902, 14.073], [4.128, 8.732, 6.026], [7.008, 7.414, 7.576], [8.808, 6.131, 6.051], [6.715, 4.896, 8.34], [2.352, 7.602, 7.622], [2.564, 5.75, 12.579], [8.712, 0.802, 5.4], [0.927, 9.454, 9.483], [2.51, 1.845, 7.711], [8.822, 0.647, 9.944], [8.487, 3.908, 15.113], [9.48, 2.612, 12.042], [8.695, 1.567, 23.526], [3.144, 6.767, 19.508], [8.593, 0.014, 19.479], [5.326, 9.512, 13.125], [4.605, 1.402, 19.894], [8.664, 3.318, 21.572], [9.905, 5.032, 20.041], [7.665, 4.735, 18.9], [1.01, 8.553, 23.6], [6.986, 7.085, 18.588], [5.925, 5.168, 16.264], [2.158, 5.106, 18.994], [4.819, 5.055, 22.056], [8.698, 8.559, 23.536], [8.662, 10.306, 21.58], [4.52, 8.596, 19.889], [5.939, 3.309, 21.76], [3.449, 1.56, 23.538], [8.668, 6.817, 21.571], [9.964, 1.533, 19.948], [0.694, 6.812, 21.771], [3.294, 3.279, 19.274], [4.399, 10.335, 17.742], [4.583, 5.076, 19.942], [3.45, 8.55, 23.526], [7.408, 6.808, 23.153], [2.237, 3.03, 17.514], [10.075, 5.063, 22.058], [9.74, 0.094, 17.83], [9.534, 8.61, 19.715], [7.403, 3.313, 23.152], [3.416, 6.789, 21.578], [5.856, 5.217, 18.224], [3.124, 10.274, 19.399], [10.075, 8.558, 22.069], [3.409, 10.312, 21.582], [3.41, 3.3, 21.573], [3.448, 5.046, 23.532], [10.075, 1.561, 22.065], [1.008, 1.561, 23.595], [1.005, 5.061, 23.59], [7.406, 10.31, 23.16], [4.584, 6.424, 15.472], [1.941, 8.398, 19.298], [0.687, 3.311, 21.774], [2.16, 10.307, 23.17], [6.259, 8.556, 23.584], [0.688, 10.308, 21.786], [8.967, 3.323, 19.415], [5.893, 1.371, 18.225], [6.254, 5.06, 23.582], [8.576, 6.588, 14.762], [8.695, 5.067, 23.523], [8.823, 6.608, 19.328], [3.171, 9.28, 16.067], [2.573, 0.036, 14.714], [7.415, 9.845, 11.78], [2.158, 6.803, 23.163], [0.357, 8.67, 17.787], [7.89, 9.091, 14.31], [4.818, 1.56, 22.062], [10.184, 3.326, 17.84], [6.256, 1.566, 23.585], [2.123, 1.552, 19.6], [5.036, 8.338, 16.16], [4.826, 8.554, 22.06], [0.694, 10.456, 13.71], [5.934, 10.31, 21.776], [3.353, 7.779, 14.345], [2.159, 3.307, 23.161], [5.94, 6.805, 21.762], [5.02, 3.257, 18.127], [0.071, 8.32, 14.073], [4.517, 7.299, 11.753], [3.892, 1.038, 12.935], [0.833, 1.607, 18.055], [1.859, 10.274, 17.62], [0.287, 5.258, 15.177], [2.819, 5.588, 15.807], [1.7, 6.669, 14.463], [8.435, 0.134, 16.009], [9.242, 8.668, 16.339], [7.014, 10.009, 18.329], [1.642, 8.031, 16.349], [5.08, 3.286, 13.927], [7.473, 1.814, 19.395], [7.018, 1.659, 16.567], [1.175, 4.726, 17.146], [4.369, 6.711, 17.915], [6.917, 2.784, 14.882], [10.021, 0.657, 15.109], [5.646, 8.497, 18.126]]}, "structure_after_r2SCAN": {"cell_angstrom": [10.5, 10.5, 29.0], "elements": "Si Si Si O Si O Si O O O O Si Si Si Si O O Si O Si Si O O Si O Si O O Si O O Si O Si O Si Si O Si Si Si O O O O O O O O Si O O O O Si O O O O O O O O O O O O O O O O O O Hf Hf O O O O O O O O O Hf O O O O O O O O Hf O O O Hf O Hf O O Hf O Hf Hf Hf O O O Hf O O Hf Hf O O Hf O O Hf Hf O O O Hf Hf O O Hf Hf O Hf O O O O Hf Hf O O Hf O O O La La Sc O O O Sc Sc O O O O O O Sc O Sc O Sc", "tags": "10111100011101110101110110100110100001000111000001010100100100000101011121111211211122212221211122121122112222222211222211212111121121211212122111111111111111111111", "positions_angstrom": [[2.427, 4.718, 11.215], [4.583, 10.281, 6.325], [5.812, 4.305, 12.747], [2.037, 9.737, 11.835], [9.408, 5.022, 14.357], [8.302, 4.094, 10.303], [7.96, 3.932, 8.711], [3.571, 0.845, 5.567], [2.392, 4.998, 7.829], [1.468, 1.758, 12.893], [5.698, 6.931, 9.845], [6.889, 9.94, 13.25], [2.43, 1.911, 6.084], [1.663, -0.055, 10.426], [4.857, 2.977, 10.637], [3.145, 0.521, 10.015], [4.439, 0.126, 7.928], [0.638, 2.398, 11.642], [9.932, 1.533, 7.583], [8.703, 3.882, 11.854], [8.857, 9.995, 11.087], [5.566, 5.816, 13.309], [4.771, 2.489, 9.106], [9.197, 7.937, 14.603], [5.521, 4.39, 11.133], [3.667, 1.329, 8.73], [2.924, 5.828, 10.049], [2.744, 3.464, 5.656], [8.448, 7.494, 6.882], [9.489, 5.027, 12.696], [10.531, 6.334, 17.644], [3.612, 7.319, 6.612], [1.002, 3.938, 11.136], [7.721, 10.218, 6.144], [0.664, 5.128, 5.963], [2.115, 6.365, 8.661], [6.062, 6.389, 8.351], [5.447, 1.75, 11.443], [2.249, 4.91, 6.204], [8.604, 1.15, 8.437], [9.87, 1.815, 5.98], [0.843, 1.352, 10.419], [9.361, 8.532, 10.558], [7.337, 3.724, 12.76], [9.361, 3.34, 5.642], [0.924, 1.578, 5.515], [7.606, 2.42, 8.252], [9.434, 7.773, 8.16], [8.337, 8.736, 5.841], [10.39, 8.163, 9.376], [4.711, 6.505, 7.49], [3.332, 3.324, 11.161], [7.852, 10.403, 7.756], [9.854, 10.423, 12.249], [9.651, 4.77, 6.386], [9.295, 4.494, 7.958], [0.772, 6.801, 9.468], [6.132, 10.405, 5.798], [3.072, 6.178, 5.556], [7.048, 0.847, 14.018], [4.128, 8.732, 6.026], [7.008, 7.414, 7.576], [8.808, 6.131, 6.051], [6.715, 4.896, 8.34], [2.352, 7.602, 7.622], [2.616, 5.641, 12.516], [8.712, 0.802, 5.4], [0.951, 9.431, 9.354], [2.51, 1.845, 7.711], [8.814, 0.647, 9.941], [8.678, 3.762, 14.995], [9.561, 2.536, 11.994], [8.937, 1.161, 23.177], [3.41, 6.399, 19.162], [8.83, -0.364, 19.164], [5.338, 9.476, 13.15], [4.839, 1.006, 19.581], [8.907, 2.912, 21.222], [10.133, 4.625, 19.688], [7.92, 4.331, 18.497], [1.252, 8.147, 23.25], [7.222, 6.684, 18.255], [6.09, 4.693, 15.919], [2.394, 4.748, 18.686], [5.061, 4.65, 21.707], [8.94, 8.154, 23.186], [8.904, 9.901, 21.23], [4.783, 8.2, 19.529], [6.181, 2.903, 21.41], [3.691, 1.154, 23.189], [8.91, 6.412, 21.221], [10.202, 1.151, 19.624], [0.937, 6.406, 21.421], [3.497, 2.918, 18.916], [4.647, 9.997, 17.408], [4.842, 4.701, 19.595], [3.693, 8.145, 23.177], [7.651, 6.403, 22.803], [2.47, 2.703, 17.15], [10.317, 4.658, 21.708], [10.003, -0.234, 17.576], [9.763, 8.212, 19.38], [7.646, 2.907, 22.803], [3.658, 6.383, 21.229], [6.101, 4.816, 17.902], [3.364, 9.909, 19.061], [10.317, 8.153, 21.72], [3.652, 9.906, 21.232], [3.652, 2.894, 21.223], [3.691, 4.641, 23.183], [10.318, 1.155, 21.715], [1.25, 1.156, 23.245], [1.248, 4.656, 23.241], [7.648, 9.905, 22.811], [4.716, 6.09, 15.274], [2.202, 8.014, 18.966], [0.929, 2.905, 21.424], [2.402, 9.901, 22.82], [6.502, 8.151, 23.234], [0.93, 9.903, 21.437], [9.192, 2.917, 19.073], [6.137, 1.009, 17.96], [6.496, 4.654, 23.232], [8.616, 6.441, 14.598], [8.938, 4.662, 23.174], [9.071, 6.207, 18.973], [3.404, 8.996, 15.74], [2.701, -0.186, 14.514], [7.39, 9.78, 11.713], [2.4, 6.397, 22.814], [0.572, 8.337, 17.482], [7.98, 9.01, 14.187], [5.06, 1.155, 21.713], [10.413, 2.944, 17.509], [6.498, 1.16, 23.236], [2.363, 1.194, 19.225], [5.273, 7.99, 15.87], [5.069, 8.149, 21.71], [0.793, 10.269, 13.56], [6.176, 9.904, 21.426], [3.533, 7.53, 14.148], [2.401, 2.901, 22.812], [6.183, 6.4, 21.412], [5.225, 2.872, 17.806], [0.125, 8.162, 13.829], [4.549, 7.384, 11.746], [3.949, 1.159, 12.964], [1.077, 1.252, 17.643], [2.103, 9.91, 17.324], [0.4, 5.125, 14.992], [2.928, 5.298, 15.574], [1.796, 6.472, 14.275], [8.617, -0.025, 15.835], [9.413, 8.426, 16.13], [7.293, 9.677, 17.899], [1.823, 7.775, 16.014], [5.116, 3.252, 13.763], [7.686, 1.395, 19.183], [7.332, 1.554, 16.444], [1.355, 4.412, 16.851], [4.63, 6.302, 17.544], [6.995, 2.814, 14.871], [10.284, 0.509, 15.07], [5.926, 8.134, 17.771]]}, "run_times": ["melt and quench of 2 cells with the learned potential PET-MAD, 64 runs (164 atoms): 1,986 to 5,424 s each on 4 vCPUs (AMD EPYC, Intel Xeon).", "r²SCAN relaxation, 128 runs (164 atoms): 110 to 802 s each on 16 vCPUs (AMD EPYC, Intel Xeon).", "HSE06 single point, 4 runs (164 atoms): 373 to 626 s each on 16 vCPUs (AMD EPYC, Intel Xeon)."]}